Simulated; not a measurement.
{"series": "Responses to fields and strains: HfO2 with 1 X on cation sites and 1 anion vacancy, in a cell of 32 formula units, as a (001) film at -3% strain", "what_changes": "the element X", "about": "These values are gathered from the members' own records, and the series may have further members that aren't given here. A pair of members is compared in the methods that have both. The methods disagree on it if two put it in opposite orders, each by more than any stated margin, and it's otherwise too close to tell if one is within that margin. Signs are counted likewise. A percentage is null where the mean size is within the margin. Agreement between methods doesn't show that they're right.", "quantities": [{"quantity": "the polar phase's static permittivity normal to the film", "methods_and_checks": ["DFT, for one domain at 0 K, from structures that the learned potential PET-MAD proposed. Each functional has its own relaxations. Against measurements, the static permittivity of stress-free cells in r²SCAN+rVV10 had errors of −31 to +145% (8 values) in HfO2 and its alloys and −11 to +27% (6 values) in ZrO2 and its alloys."], "members": [{"member": "Sr", "r²SCAN+rVV10": 21.3, "r²SCAN": 21.6, "PBEsol": 22.1, "LDA": 21.2}, {"member": "Mg", "r²SCAN+rVV10": 21.2, "r²SCAN": 21.5, "PBEsol": 22.0, "LDA": 21.2}, {"member": "Ca", "r²SCAN+rVV10": 21.1, "r²SCAN": 21.4, "PBEsol": 21.9, "LDA": 21.1}, {"member": "Ba", "r²SCAN+rVV10": 21.7, "r²SCAN": 21.9, "PBEsol": 22.5, "LDA": 21.6}], "agreement": {"margin": 0.2, "all methods": {"on_each_member's_sign": {"agree": 4, "disagree": 0}, "on_each_pair's_order": {"agree": 3, "disagree": 0, "too_close_to_tell": 3}}, "r²SCAN against r²SCAN+rVV10": {"on_each_member's_sign": {"agree": 4, "disagree": 0}, "on_each_pair's_order": {"agree": 3, "disagree": 0, "too_close_to_tell": 3}, "mean_difference": 0.275, "mean_absolute_difference_as_percent_of_the_mean_size": 1.3, "mean_absolute_difference_in_changes_between_members_as_percent_of_their_mean_size": 15.8}, "PBEsol against r²SCAN+rVV10": {"on_each_member's_sign": {"agree": 4, "disagree": 0}, "on_each_pair's_order": {"agree": 3, "disagree": 0, "too_close_to_tell": 3}, "mean_difference": 0.8, "mean_absolute_difference_as_percent_of_the_mean_size": 3.8, "mean_absolute_difference_in_changes_between_members_as_percent_of_their_mean_size": 0.0}, "LDA against r²SCAN+rVV10": {"on_each_member's_sign": {"agree": 4, "disagree": 0}, "on_each_pair's_order": {"agree": 3, "disagree": 0, "too_close_to_tell": 3}, "mean_difference": -0.05, "mean_absolute_difference_as_percent_of_the_mean_size": 0.2, "mean_absolute_difference_in_changes_between_members_as_percent_of_their_mean_size": 21.1}}}, {"quantity": "the polar phase's e33, in C/m²", "methods_and_checks": ["DFT, for one domain at 0 K, from structures that the learned potential PET-MAD proposed. Each functional has its own relaxations. Signs are for an axis along the polarisation, as counted from the fluorite structure. This quantity wasn't checked against measurements in HfO2 or ZrO2."], "members": [{"member": "Sr", "r²SCAN+rVV10": -0.62, "r²SCAN": -0.41, "PBEsol": -0.53, "LDA": -0.77}, {"member": "Mg", "r²SCAN+rVV10": -0.29, "r²SCAN": -0.13, "PBEsol": -0.24, "LDA": -0.43}, {"member": "Ca", "r²SCAN+rVV10": -0.48, "r²SCAN": -0.27, "PBEsol": -0.38, "LDA": -0.59}, {"member": "Ba", "r²SCAN+rVV10": -0.6, "r²SCAN": -0.4, "PBEsol": -0.56, "LDA": -0.81}], "agreement": {"margin": 0.015, "all methods": {"on_each_member's_sign": {"agree": 4, "disagree": 0}, "on_each_pair's_order": {"agree": 5, "disagree": 1}}, "r²SCAN against r²SCAN+rVV10": {"on_each_member's_sign": {"agree": 4, "disagree": 0}, "on_each_pair's_order": {"agree": 5, "disagree": 0, "too_close_to_tell": 1}, "mean_difference": 0.195, "mean_absolute_difference_as_percent_of_the_mean_size": 39.2, "mean_absolute_difference_in_changes_between_members_as_percent_of_their_mean_size": 14.4}, "PBEsol against r²SCAN+rVV10": {"on_each_member's_sign": {"agree": 4, "disagree": 0}, "on_each_pair's_order": {"agree": 5, "disagree": 1}, "mean_difference": 0.07, "mean_absolute_difference_as_percent_of_the_mean_size": 14.1, "mean_absolute_difference_in_changes_between_members_as_percent_of_their_mean_size": 19.8}, "LDA against r²SCAN+rVV10": {"on_each_member's_sign": {"agree": 4, "disagree": 0}, "on_each_pair's_order": {"agree": 5, "disagree": 1}, "mean_difference": -0.153, "mean_absolute_difference_as_percent_of_the_mean_size": 30.7, "mean_absolute_difference_in_changes_between_members_as_percent_of_their_mean_size": 27.9}}}, {"quantity": "the polar phase's d33 with its plane clamped, in pm/V", "methods_and_checks": ["DFT, for one domain at 0 K, from structures that the learned potential PET-MAD proposed. Each functional has its own relaxations. Signs are for an axis along the polarisation, as counted from the fluorite structure. This quantity wasn't checked against measurements in HfO2 or ZrO2."], "members": [{"member": "Sr", "r²SCAN+rVV10": -1.45, "r²SCAN": -0.96, "PBEsol": -1.3, "LDA": -1.8}, {"member": "Mg", "r²SCAN+rVV10": -0.65, "r²SCAN": -0.28, "PBEsol": -0.56, "LDA": -0.94}, {"member": "Ca", "r²SCAN+rVV10": -1.08, "r²SCAN": -0.62, "PBEsol": -0.9, "LDA": -1.31}, {"member": "Ba", "r²SCAN+rVV10": -1.45, "r²SCAN": -0.96, "PBEsol": -1.39, "LDA": -1.94}], "agreement": {"margin": 0.05, "all methods": {"on_each_member's_sign": {"agree": 4, "disagree": 0}, "on_each_pair's_order": {"agree": 5, "disagree": 0, "too_close_to_tell": 1}}, "r²SCAN against r²SCAN+rVV10": {"on_each_member's_sign": {"agree": 4, "disagree": 0}, "on_each_pair's_order": {"agree": 5, "disagree": 0, "too_close_to_tell": 1}, "mean_difference": 0.453, "mean_absolute_difference_as_percent_of_the_mean_size": 39.1, "mean_absolute_difference_in_changes_between_members_as_percent_of_their_mean_size": 14.1}, "PBEsol against r²SCAN+rVV10": {"on_each_member's_sign": {"agree": 4, "disagree": 0}, "on_each_pair's_order": {"agree": 5, "disagree": 0, "too_close_to_tell": 1}, "mean_difference": 0.12, "mean_absolute_difference_as_percent_of_the_mean_size": 10.4, "mean_absolute_difference_in_changes_between_members_as_percent_of_their_mean_size": 15.2}, "LDA against r²SCAN+rVV10": {"on_each_member's_sign": {"agree": 4, "disagree": 0}, "on_each_pair's_order": {"agree": 5, "disagree": 0, "too_close_to_tell": 1}, "mean_difference": -0.34, "mean_absolute_difference_as_percent_of_the_mean_size": 29.4, "mean_absolute_difference_in_changes_between_members_as_percent_of_their_mean_size": 30.3}}}, {"quantity": "the tetragonal phase's static permittivity normal to the film, with its fourfold axis along the film's normal", "methods_and_checks": ["DFT, for one domain at 0 K, from structures that the learned potential PET-MAD proposed. Each functional has its own relaxations. Against measurements, the static permittivity of stress-free cells in r²SCAN+rVV10 had errors of −31 to +145% (8 values) in HfO2 and its alloys and −11 to +27% (6 values) in ZrO2 and its alloys."], "members": [{"member": "Sr", "note": "In every method the tetragonal cell has distorted with the cell's own period, and only 26 to 44% of the Hf and Zr that could have eight bonds keep them. That can halve its permittivity.", "r²SCAN+rVV10": 26.5, "r²SCAN": 26.1, "PBEsol": 30.7, "LDA": 34.7}, {"member": "Mg", "note": "In every method the tetragonal cell has distorted with the cell's own period, and only 52% of the Hf and Zr that could have eight bonds keep them. That can halve its permittivity.", "r²SCAN+rVV10": 18.3, "r²SCAN": 18.1, "PBEsol": 19.5, "LDA": 19.5}, {"member": "Ca", "r²SCAN+rVV10": 18.0, "PBEsol": 19.2, "LDA": 18.9}], "agreement": {"margin": 0.3, "all methods": {"on_each_member's_sign": {"agree": 3, "disagree": 0}, "on_each_pair's_order": {"agree": 2, "disagree": 0, "too_close_to_tell": 1}}, "PBEsol against r²SCAN+rVV10": {"on_each_member's_sign": {"agree": 3, "disagree": 0}, "on_each_pair's_order": {"agree": 2, "disagree": 0, "too_close_to_tell": 1}, "mean_difference": 2.2, "mean_absolute_difference_as_percent_of_the_mean_size": 10.5, "mean_absolute_difference_in_changes_between_members_as_percent_of_their_mean_size": 35.3}, "LDA against r²SCAN+rVV10": {"on_each_member's_sign": {"agree": 3, "disagree": 0}, "on_each_pair's_order": {"agree": 2, "disagree": 0, "too_close_to_tell": 1}, "mean_difference": 3.43, "mean_absolute_difference_as_percent_of_the_mean_size": 16.4, "mean_absolute_difference_in_changes_between_members_as_percent_of_their_mean_size": 85.9}, "r²SCAN against r²SCAN+rVV10": {"on_each_member's_sign": {"agree": 2, "disagree": 0}, "on_each_pair's_order": {"agree": 1, "disagree": 0}, "mean_difference": -0.3, "mean_absolute_difference_as_percent_of_the_mean_size": 1.3, "mean_absolute_difference_in_changes_between_members_as_percent_of_their_mean_size": 2.4}}}, {"quantity": "the monoclinic phase's static permittivity normal to the film, with its long axis (when stress-free) along the film's normal and its twofold axis in the film's plane", "methods_and_checks": ["DFT, for one domain at 0 K, from structures that the learned potential PET-MAD proposed. Each functional has its own relaxations. Against measurements, the static permittivity of stress-free cells in r²SCAN+rVV10 had errors of −31 to +145% (8 values) in HfO2 and its alloys and −11 to +27% (6 values) in ZrO2 and its alloys."], "members": [{"member": "Sr", "r²SCAN+rVV10": 14.7, "r²SCAN": 14.9, "PBEsol": 15.2, "LDA": 14.6}, {"member": "Mg", "r²SCAN+rVV10": 14.2, "r²SCAN": 14.4, "PBEsol": 14.8, "LDA": 14.1}, {"member": "Ca", "r²SCAN+rVV10": 14.3, "r²SCAN": 14.5, "PBEsol": 14.9, "LDA": 14.2}, {"member": "Ba", "r²SCAN+rVV10": 15.0, "r²SCAN": 15.2, "PBEsol": 15.5, "LDA": 14.8}], "agreement": {"margin": 0.2, "all methods": {"on_each_member's_sign": {"agree": 4, "disagree": 0}, "on_each_pair's_order": {"agree": 4, "disagree": 0, "too_close_to_tell": 2}}, "r²SCAN against r²SCAN+rVV10": {"on_each_member's_sign": {"agree": 4, "disagree": 0}, "on_each_pair's_order": {"agree": 5, "disagree": 0, "too_close_to_tell": 1}, "mean_difference": 0.2, "mean_absolute_difference_as_percent_of_the_mean_size": 1.4, "mean_absolute_difference_in_changes_between_members_as_percent_of_their_mean_size": 0.0}, "PBEsol against r²SCAN+rVV10": {"on_each_member's_sign": {"agree": 4, "disagree": 0}, "on_each_pair's_order": {"agree": 5, "disagree": 0, "too_close_to_tell": 1}, "mean_difference": 0.55, "mean_absolute_difference_as_percent_of_the_mean_size": 3.8, "mean_absolute_difference_in_changes_between_members_as_percent_of_their_mean_size": 14.3}, "LDA against r²SCAN+rVV10": {"on_each_member's_sign": {"agree": 4, "disagree": 0}, "on_each_pair's_order": {"agree": 4, "disagree": 0, "too_close_to_tell": 2}, "mean_difference": -0.125, "mean_absolute_difference_as_percent_of_the_mean_size": 0.9, "mean_absolute_difference_in_changes_between_members_as_percent_of_their_mean_size": 10.7}}}]}